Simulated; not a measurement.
{"formula": "La3Pt2Al9", "space_group": "Immm", "property": "electric field gradients and quadrupole couplings", "method": {"name": "r²SCAN", "program": "dft", "known_error": "These runs use's own PAW data, which differ from the ground state's."}, "notes": ["The gradients are for atoms at rest. Vzz is the tensor's principal value of largest size. A coupling is the size of eQVzz/h, for the isotope's tabulated quadrupole moment Q (Stone, IAEA, INDC(NDS)-0833, 2021). A site's number counts its element's sites in the structure's order.", "Spin–orbit coupling is left out, which can move the gradients at and beside Pt. In our tests it moved some heavy elements' by next to nothing, and Bi's in Bi₂Se₃ by over half.", "We haven't compared a gradient at Pt with measurement, so the known error doesn't cover it."], "caution": "Some of these results are doubtful; see the notes after them.", "values": {"sites": {"La1": {"Vzz_1e21_V_per_m2": 2.65, "asymmetry": 0.61, "isotope": "139La", "quadrupole_coupling_size_MHz": 13.2, "highest_NQR_line_MHz": 2.72}, "La2": {"Vzz_1e21_V_per_m2": -5.39, "asymmetry": 0.89, "isotope": "139La", "quadrupole_coupling_size_MHz": 26.9, "highest_NQR_line_MHz": 5.27}, "Pt": {"Vzz_1e21_V_per_m2": -3.88, "asymmetry": 0.41, "Vzz_axis": "along c"}, "Al1": {"Vzz_1e21_V_per_m2": -2.59, "asymmetry": 0.28, "isotope": "27Al", "quadrupole_coupling_size_MHz": 9.2, "highest_NQR_line_MHz": 2.72}, "Al2": {"Vzz_1e21_V_per_m2": 1.54, "asymmetry": 0.2, "isotope": "27Al", "quadrupole_coupling_size_MHz": 5.44, "highest_NQR_line_MHz": 1.62}, "Al3": {"Vzz_1e21_V_per_m2": -2.03, "asymmetry": 0.85, "isotope": "27Al", "quadrupole_coupling_size_MHz": 7.2, "highest_NQR_line_MHz": 1.95}}}, "structure": {"cell": {"a": 4.389, "b": 10.274, "c": 12.673}, "sites": [["La", "2a", 0, 0, 0], ["La", "4i", 0, 0, 0.3142], ["Pt", "4h", 0, 0.2228, 0.5], ["Al", "2d", 0.5, 0, 0.5], ["Al", "8l", 0, 0.2803, 0.1195], ["Al", "8l", 0, 0.3628, 0.3354]], "relaxed_in": "r²SCAN", "starting_structure": "a calculated one from the Alexandria database"}, "ground_state": {"method": "r²SCAN", "program": "dft", "energy_above_hull_meV_per_atom": 70, "magnetic_order": "none"}, "notes_on_the_results": {"notes": ["At Pt, a coarser mesh of k-points changes the gradient by 13%.", "By Löwdin's projections in the DFT code, Pt's d orbitals hold 8.99 electrons, and dxy + dx²−y² − (dxz + dyz)/2 − dz² is +0.06, with z along the axis of Vzz. These counts move charge from anions to cations, so they compare only between sites with like neighbours, and to about 0.03 electron. A positive imbalance makes Vzz more positive, but uneven p orbitals, which aren't counted, often outweigh it.", "The gradient at Pt is what is left of large parts that cancel.", "At La1, La2, Al1, Al2 and Al3, a coarser mesh of k-points may change the gradient by up to a quarter, or by 0.04 × 10²¹ V/m² where it is small.", "Where the asymmetry is near 1, Vzz's sign and axis say little."]}, "run_times": {"this_property": ["r²SCAN single point with electric field gradients (14 atoms, 675 k-points): 42 s on 4 vCPUs (Intel Xeon).", "r²SCAN single point with electric field gradients on a coarser k-mesh as a check (14 atoms, 324 k-points): 63 s on 4 vCPUs (Intel Xeon).", "r²SCAN single point (14 atoms, 324 k-points): 14 s on 16 vCPUs (AMD EPYC).", "Together these used 11 vCPU-minutes."]}}